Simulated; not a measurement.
{"series": "Core levels of the products of the adsorption of the methylaluminium chlorides on bare Rh(111)", "what_changes": "the number of Cl", "about": "These values are gathered from the members' own records, and the series may have further members that aren't given here. A pair of members is compared in the methods that have both. The methods disagree on it if two put it in opposite orders, each by more than any stated margin, and it's otherwise too close to tell if one is within that margin. Signs are counted likewise. A percentage is null where the mean size is within the margin. Agreement between methods doesn't show that they're right.", "quantities": [{"quantity": "Al 2p3/2 binding energy from the Fermi level, in eV", "methods_and_checks": ["Plane-wave PAW DFT in VASP 6.6.1, as the difference of total energies with and without a core hole, corrected on a surface for the hole's periodic images. Each functional takes the same structure, which r²SCAN+rVV10 in our DFT code relaxed, mostly from a learned potential's proposal. Each element's binding energies are tied to one measured line, so the functionals' agreement on their size shows little, and it's their changes between members that test them. The runs have a frozen core, and on our test molecules r²SCAN's 2p shifts of Al, Si, P and S were on average 6 to 7% larger than all-electron PySCF's, by up to 0.6 eV, and some metals' were off by as large a share or more. A small shift whose initial- and final-state parts nearly cancel can be off by a larger one. A member with unlike atoms of an element gives the sort that its note names. Unless the quantity names an element, that atom can be of another element from one member to the next, as the one that binds comes first. Outside metals each face has its own zero, its vacuum level, so a change of binding energy between faces includes that of their potentials, and spectra wouldn't show it as it stands. Members can differ in their site and coverage, and their own records have the known errors."], "members": [{"member": "AlMe2Cl", "note": "2p3/2 of Al in CH3AlCl, bonded to C and Cl, and to 3 Rh of the surface; its sort is unchecked against measurements", "r²SCAN": 72.62, "RPBE": 72.65, "PBEsol": 72.6}, {"member": "AlCl3", "note": "2p3/2 of Al in AlCl2, bonded to 2 Cl, and to 3 Rh of the surface; its sort is unchecked against measurements", "r²SCAN": 73.23, "RPBE": 73.21, "PBEsol": 73.15}], "agreement": {"margin": 0.1, "all methods": {"on_each_member's_sign": {"agree": 2, "disagree": 0}, "on_each_pair's_order": {"agree": 1, "disagree": 0}}, "RPBE against r²SCAN": {"on_each_member's_sign": {"agree": 2, "disagree": 0}, "on_each_pair's_order": {"agree": 1, "disagree": 0}, "mean_difference": 0.005, "mean_absolute_difference_as_percent_of_the_mean_size": 0.0, "mean_absolute_difference_in_changes_between_members_as_percent_of_their_mean_size": 8.2}, "PBEsol against r²SCAN": {"on_each_member's_sign": {"agree": 2, "disagree": 0}, "on_each_pair's_order": {"agree": 1, "disagree": 0}, "mean_difference": -0.05, "mean_absolute_difference_as_percent_of_the_mean_size": 0.1, "mean_absolute_difference_in_changes_between_members_as_percent_of_their_mean_size": 9.8}}}, {"quantity": "shift of the named atom's line from the free molecule's, in eV", "methods_and_checks": ["Plane-wave PAW DFT in VASP 6.6.1, as the difference of total energies with and without a core hole, corrected on a surface for the hole's periodic images. Each functional takes the same structure, which r²SCAN+rVV10 in our DFT code relaxed, mostly from a learned potential's proposal. Each element's binding energies are tied to one measured line, so the functionals' agreement on their size shows little, and it's their changes between members that test them. The runs have a frozen core, and on our test molecules r²SCAN's 2p shifts of Al, Si, P and S were on average 6 to 7% larger than all-electron PySCF's, by up to 0.6 eV, and some metals' were off by as large a share or more. A small shift whose initial- and final-state parts nearly cancel can be off by a larger one. A member with unlike atoms of an element gives the sort that its note names. Unless the quantity names an element, that atom can be of another element from one member to the next, as the one that binds comes first. Outside metals each face has its own zero, its vacuum level, so a change of binding energy between faces includes that of their potentials, and spectra wouldn't show it as it stands. Members can differ in their site and coverage, and their own records have the known errors."], "members": [{"member": "AlMe2Cl", "note": "2p3/2 of Al in CH3AlCl, bonded to C and Cl, and to 3 Rh of the surface; counted from free AlMe2Cl's Al bonded to 2 C and Cl; its sort is unchecked against measurements", "r²SCAN": -2.7, "RPBE": -2.71, "PBEsol": -2.48}, {"member": "AlCl3", "note": "2p3/2 of Al in AlCl2, bonded to 2 Cl, and to 3 Rh of the surface; counted from free AlCl3's Al bonded to 3 Cl; its sort is unchecked against measurements", "r²SCAN": -4.28, "RPBE": -4.21, "PBEsol": -3.96}], "agreement": {"margin": 0.1, "all methods": {"on_each_member's_sign": {"agree": 2, "disagree": 0}, "on_each_pair's_order": {"agree": 1, "disagree": 0}}, "RPBE against r²SCAN": {"on_each_member's_sign": {"agree": 2, "disagree": 0}, "on_each_pair's_order": {"agree": 1, "disagree": 0}, "mean_difference": 0.03, "mean_absolute_difference_as_percent_of_the_mean_size": 1.1, "mean_absolute_difference_in_changes_between_members_as_percent_of_their_mean_size": 5.1}, "PBEsol against r²SCAN": {"on_each_member's_sign": {"agree": 2, "disagree": 0}, "on_each_pair's_order": {"agree": 1, "disagree": 0}, "mean_difference": 0.27, "mean_absolute_difference_as_percent_of_the_mean_size": 7.7, "mean_absolute_difference_in_changes_between_members_as_percent_of_their_mean_size": 6.3}}}, {"quantity": "Cl 2p3/2 binding energy from the Fermi level, in eV", "methods_and_checks": ["Plane-wave PAW DFT in VASP 6.6.1, as the difference of total energies with and without a core hole, corrected on a surface for the hole's periodic images. Each functional takes the same structure, which r²SCAN+rVV10 in our DFT code relaxed, mostly from a learned potential's proposal. Each element's binding energies are tied to one measured line, so the functionals' agreement on their size shows little, and it's their changes between members that test them. The runs have a frozen core, and on our test molecules r²SCAN's 2p shifts of Al, Si, P and S were on average 6 to 7% larger than all-electron PySCF's, by up to 0.6 eV, and some metals' were off by as large a share or more. A small shift whose initial- and final-state parts nearly cancel can be off by a larger one. A member with unlike atoms of an element gives the sort that its note names. Unless the quantity names an element, that atom can be of another element from one member to the next, as the one that binds comes first. Outside metals each face has its own zero, its vacuum level, so a change of binding energy between faces includes that of their potentials, and spectra wouldn't show it as it stands. Members can differ in their site and coverage, and their own records have the known errors."], "members": [{"member": "AlMe2Cl", "note": "2p3/2 of Cl in CH3AlCl, bonded to Al, and to Rh of the surface; its sort is unchecked against measurements", "r²SCAN": 198.52, "RPBE": 198.54, "PBEsol": 198.52}, {"member": "AlCl3", "note": "2p3/2 of Cl, bonded to 3 Rh of the surface; its sort is unchecked against measurements", "r²SCAN": 198.74, "RPBE": 198.81, "PBEsol": 198.87}], "agreement": {"margin": 0.1, "all methods": {"on_each_member's_sign": {"agree": 2, "disagree": 0}, "on_each_pair's_order": {"agree": 1, "disagree": 0}}, "RPBE against r²SCAN": {"on_each_member's_sign": {"agree": 2, "disagree": 0}, "on_each_pair's_order": {"agree": 1, "disagree": 0}, "mean_difference": 0.045, "mean_absolute_difference_as_percent_of_the_mean_size": 0.0, "mean_absolute_difference_in_changes_between_members_as_percent_of_their_mean_size": 22.7}, "PBEsol against r²SCAN": {"on_each_member's_sign": {"agree": 2, "disagree": 0}, "on_each_pair's_order": {"agree": 1, "disagree": 0}, "mean_difference": 0.065, "mean_absolute_difference_as_percent_of_the_mean_size": 0.0, "mean_absolute_difference_in_changes_between_members_as_percent_of_their_mean_size": 59.1}}}, {"quantity": "shift from the substrate's own line, of a surface atom that the species has changed, in eV", "methods_and_checks": ["Plane-wave PAW DFT in VASP 6.6.1, as the difference of total energies with and without a core hole, corrected on a surface for the hole's periodic images. Each functional takes the same structure, which r²SCAN+rVV10 in our DFT code relaxed, mostly from a learned potential's proposal. Each element's binding energies are tied to one measured line, so the functionals' agreement on their size shows little, and it's their changes between members that test them. The runs have a frozen core, and on our test molecules r²SCAN's 2p shifts of Al, Si, P and S were on average 6 to 7% larger than all-electron PySCF's, by up to 0.6 eV, and some metals' were off by as large a share or more. A small shift whose initial- and final-state parts nearly cancel can be off by a larger one. A member with unlike atoms of an element gives the sort that its note names. Unless the quantity names an element, that atom can be of another element from one member to the next, as the one that binds comes first. Outside metals each face has its own zero, its vacuum level, so a change of binding energy between faces includes that of their potentials, and spectra wouldn't show it as it stands. Members can differ in their site and coverage, and their own records have the known errors."], "members": [{"member": "AlMe2Cl", "note": "3d5/2 of surface Rh bonded to 9 Rh, and to C and Al of the species; its sort is unchecked against measurements", "r²SCAN": -0.05, "RPBE": -0.09, "PBEsol": -0.13}, {"member": "AlCl3", "note": "3d5/2 of surface Rh bonded to 9 Rh, and to Al of the species; its sort is unchecked against measurements", "r²SCAN": -0.3, "RPBE": -0.32, "PBEsol": -0.34}], "agreement": {"margin": 0.1, "all methods": {"on_each_member's_sign": {"agree": 1, "disagree": 0, "too_close_to_tell": 1}, "on_each_pair's_order": {"agree": 1, "disagree": 0}}, "RPBE against r²SCAN": {"on_each_member's_sign": {"agree": 1, "disagree": 0, "too_close_to_tell": 1}, "on_each_pair's_order": {"agree": 1, "disagree": 0}, "mean_difference": -0.03, "mean_absolute_difference_as_percent_of_the_mean_size": 17.1, "mean_absolute_difference_in_changes_between_members_as_percent_of_their_mean_size": 8.0}, "PBEsol against r²SCAN": {"on_each_member's_sign": {"agree": 1, "disagree": 0, "too_close_to_tell": 1}, "on_each_pair's_order": {"agree": 1, "disagree": 0}, "mean_difference": -0.06, "mean_absolute_difference_as_percent_of_the_mean_size": 34.3, "mean_absolute_difference_in_changes_between_members_as_percent_of_their_mean_size": 16.0}}}]}